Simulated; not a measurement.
{"formula": "ScNi2Si", "space_group": "P6_3/mmc", "property": "plasma frequency and Fermi velocity", "method": {"name": "r²SCAN", "program": "The DFT code and BoltzTraP2 26.3.1", "known_error": "In our tests on 28 metals, its plasma frequencies missed the measured ones by 13% in the median and were mostly too high, most of all in the magnets Fe and FeSn, at 1.7 and 2.6 times the measured."}, "notes": ["BoltzTraP2 interpolated the bands from 165 irreducible k-points. The sums over the Fermi surface are at 300 K, without spin–orbit coupling. The plasma frequency is Drude's, unscreened. All electrons are taken to have one mean free path λ, which isn't calculated. Correlations that make electrons heavier are left out."], "values": {"plasma_frequency_eV": 4.6, "rms_fermi_velocity_1e5_m_per_s": 4.65, "resistivity_times_mean_free_path_1e-16_ohm_m2": 11.9, "lowest_plasma_frequency_eV": 2.95, "highest_plasma_frequency_eV": 5.23, "resistivity_times_mean_free_path_along_best_axis_1e-16_ohm_m2": 9.71, "resistivity_times_mean_free_path_along_worst_axis_1e-16_ohm_m2": 22.2}, "structure": {"cell": {"a": 3.908, "c": 8.228}, "sites": [["Sc", "2c", "1/3", "2/3", 0.25], ["Ni", "4f", "1/3", "2/3", 0.5757], ["Si", "2a", 0, 0, 0]], "relaxed_in": "r²SCAN", "starting_structure": "a calculated one from the Alexandria database"}, "ground_state": {"method": "r²SCAN", "program": "dft", "energy_above_hull_meV_per_atom": 40, "magnetic_order": "none"}, "notes_on_the_results": {"notes": ["The plasma frequency is 5.23 eV in the ab plane and 2.95 along c, with a root mean square of 4.60. On their own k-mesh, these sums have 0.51 states per eV and atom at the Fermi level.", "The resistivity times λ is 9.71 × 10⁻¹⁶ Ω m² in the ab plane and 22.2 along c, with a harmonic mean of 11.9."]}, "run_times": {"this_property": ["r²SCAN single point with band energies, 2 runs (8 atoms, 500 k-points): 13 s (bands at 76 k-points) and 18 s (bands at 165 k-points) on 4 vCPUs (AMD EPYC).", "r²SCAN single point with band energies (8 atoms, 500 k-points, bands at 320 k-points): 7 s on 16 vCPUs (AMD EPYC).", "BoltzTraP2, band interpolation and Boltzmann transport, 2 runs (8 atoms, 6 bands): 7 s (76 irreducible k-points) and 7 s (165 irreducible k-points) on 4 vCPUs (AMD EPYC).", "Together these used 4.9 vCPU-minutes."]}}